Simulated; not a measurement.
{"formula": "C8H18N4O6", "space_group": "P2_1/c", "property": "electric field gradients and quadrupole couplings", "method": {"name": "r²SCAN+rVV10", "program": "dft", "known_error": "In our tests on 74 crystals, 83 quadrupole couplings of various elements lay typically 10% from the measured ones, and within 25% four times in five, though small ones can be far off."}, "notes": ["The gradients are for atoms at rest. Vzz is the tensor's principal value of largest size. A coupling is the size of eQVzz/h, for the isotope's tabulated quadrupole moment Q (Stone, IAEA, INDC(NDS)-0833, 2021). A site's number counts its element's sites in the structure's order.", "Our tests had no ²H, and no ¹⁴N in a molecule. Where water or a CH₃, NH₃ or NH₄ group turns, a measured coupling is an average, and can be far smaller.", "The remaining notes are on the crystal's structure and ground state.", "In a crystal of molecules, the gap in r²SCAN+rVV10 was typically 35 to 45% narrower than by G₀W₀ in our tests."], "values": {"sites": {"C1": {"Vzz_1e21_V_per_m2": 3.08, "asymmetry": 0.05}, "C2": {"Vzz_1e21_V_per_m2": 3.65, "asymmetry": 0.53}, "C3": {"Vzz_1e21_V_per_m2": 2.34, "asymmetry": 0.17}, "C4": {"Vzz_1e21_V_per_m2": 3.21, "asymmetry": 0.21}, "H1": {"Vzz_1e21_V_per_m2": 2.92, "asymmetry": 0.26, "isotope": "2H", "quadrupole_coupling_size_MHz": 0.202, "highest_NQR_line_MHz": 0.164}, "H2": {"Vzz_1e21_V_per_m2": 2.76, "asymmetry": 0.07, "isotope": "2H", "quadrupole_coupling_size_MHz": 0.191, "highest_NQR_line_MHz": 0.147}, "H3": {"Vzz_1e21_V_per_m2": 2.73, "asymmetry": 0.06, "isotope": "2H", "quadrupole_coupling_size_MHz": 0.189, "highest_NQR_line_MHz": 0.144}, "H4": {"Vzz_1e21_V_per_m2": 2.72, "asymmetry": 0.06, "isotope": "2H", "quadrupole_coupling_size_MHz": 0.188, "highest_NQR_line_MHz": 0.144}, "H5": {"Vzz_1e21_V_per_m2": 2.83, "asymmetry": 0.06, "isotope": "2H", "quadrupole_coupling_size_MHz": 0.196, "highest_NQR_line_MHz": 0.15}, "H6": {"Vzz_1e21_V_per_m2": 2.79, "asymmetry": 0.08, "isotope": "2H", "quadrupole_coupling_size_MHz": 0.193, "highest_NQR_line_MHz": 0.148}, "H7": {"Vzz_1e21_V_per_m2": 3.41, "asymmetry": 0.2, "isotope": "2H", "quadrupole_coupling_size_MHz": 0.236, "highest_NQR_line_MHz": 0.189}, "H8": {"Vzz_1e21_V_per_m2": 0.44, "asymmetry": 0.75, "isotope": "2H", "quadrupole_coupling_size_MHz": 0.031, "highest_NQR_line_MHz": 0.029}, "H9": {"Vzz_1e21_V_per_m2": 2.74, "asymmetry": 0.07, "isotope": "2H", "quadrupole_coupling_size_MHz": 0.189, "highest_NQR_line_MHz": 0.145}, "O1": {"Vzz_1e21_V_per_m2": -14.0, "asymmetry": 0.14, "isotope": "17O", "quadrupole_coupling_size_MHz": 8.68, "highest_NQR_line_MHz": 2.59}, "O2": {"Vzz_1e21_V_per_m2": 11.0, "asymmetry": 0.41, "isotope": "17O", "quadrupole_coupling_size_MHz": 6.79, "highest_NQR_line_MHz": 1.98}, "O3": {"Vzz_1e21_V_per_m2": 12.9, "asymmetry": 0.41, "isotope": "17O", "quadrupole_coupling_size_MHz": 8.01, "highest_NQR_line_MHz": 2.33}, "N1": {"Vzz_1e21_V_per_m2": -8.77, "asymmetry": 0.38, "Vzz_axis": "at 85° to the line to its nearest atom, an H", "isotope": "14N", "quadrupole_coupling_size_MHz": 4.34, "highest_NQR_line_MHz": 3.66}, "N2": {"Vzz_1e21_V_per_m2": -9.0, "asymmetry": 0.26, "Vzz_axis": "at 87° to the line to its nearest atom, an H", "isotope": "14N", "quadrupole_coupling_size_MHz": 4.45, "highest_NQR_line_MHz": 3.63}}}, "structure": {"cell": {"a": 3.635, "b": 13.124, "c": 12.589, "beta": 102.65}, "sites": [["C", "4e", 0.0195, 0.2076, 0.3712], ["C", "4e", 0.0526, 0.5393, 0.4602], ["C", "4e", 0.3551, 0.736, 0.8069], ["C", "4e", 0.3473, 0.0697, 0.6669], ["H", "4e", 0.0655, 0.6334, 0.283], ["H", "4e", 0.116, 0.1037, 0.6077], ["H", "4e", 0.1872, 0.7079, 0.0777], ["H", "4e", 0.1801, 0.2216, 0.8853], ["H", "4e", 0.2136, 0.1447, 0.3971], ["H", "4e", 0.237, 0.017, 0.7187], ["H", "4e", 0.3297, 0.6292, 0.6862], ["H", "4e", 0.3596, 0.6695, 0.4527], ["H", "4e", 0.4727, 0.5278, 0.8774], ["O", "4e", 0.0871, 0.0332, 0.1375], ["O", "4e", 0.2893, 0.607, 0.5079], ["O", "4e", 0.4711, 0.7486, 0.4087], ["N", "4e", 0.152, 0.6935, 0.2429], ["N", "4e", 0.4457, 0.6484, 0.7644]], "relaxed_in": "r²SCAN+rVV10", "starting_structure": "a measured one from the Crystallography Open Database"}, "ground_state": {"method": "r²SCAN+rVV10", "program": "dft", "energy_above_hull_meV_per_atom": 127, "magnetic_order": "none"}, "notes_on_the_results": {"notes": ["By Löwdin's projections, N1's p orbital along the axis of Vzz holds 1.65 electrons, and the two across it 1.23 each on average; N2's p orbital along the axis of Vzz holds 1.65 electrons, and the two across it 1.23 each on average. These counts move charge from anions to cations, so they compare only between sites with like neighbours, and to about 0.03 electron. In our tests such counts followed large changes of a gradient, but not always those of about 10%.", "The remaining notes are on the crystal's structure and ground state.", "Its volume ends 6% smaller than in the measured structure from which it began. The calculation leaves out thermal and zero-point expansion."]}, "run_times": {"this_property": ["r²SCAN+rVV10 single point with electric field gradients (72 atoms, 72 k-points): 17 s on 16 vCPUs (AMD EPYC).", "r²SCAN+rVV10 single point (72 atoms, 72 k-points): 29 s on 16 vCPUs (AMD EPYC).", "Together these used 12 vCPU-minutes."]}}